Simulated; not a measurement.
{"formula": "SrIn3", "space_group": "P6_3/mmc", "property": "phonon spectrum", "method": {"name": "harmonic phonons by finite displacements in r²SCAN", "program": "The DFT code for the forces and phonopy 4.13 for the interpolation, with our own scripts for the force constants and sums", "known_error": "In our tests on crystals that r²SCAN makes metals without moments, the entropy at 298 K was typically 2% from the measured one and at worst 13% too low (13 crystals), the highest optical frequency at Γ, without any longitudinal shift, typically 4% and at worst 14% (14), and the zone's boundary wasn't tested."}, "notes": ["The force constants are from frozen waves at 6 distinct wavevectors, on a superlattice that is at least 14 Å across. The softest waves were calculated again with more k-points.", "The electrons are smeared by 0.15 eV, which weakens any anomaly that comes from the Fermi surface.", "The sums over the modes are given whether or not the crystal survives to each temperature, and leave out anharmonicity, thermal expansion and the electrons' part.", "The k-points can move a metal's low modes far: in our tests a denser mesh raised one by half in one metal, and made a large imaginary one real in another.", "An instability that the Fermi surface causes between the calculated wavevectors could be missed, as could a weak one to a uniform strain.", "The Debye temperature is that of a Debye spectrum with the same mean frequency, and can lie far from the usual one, which rests on the sound waves.", "The dispersion's lines are in the reciprocal axes of the conventional cell, and run from Γ up to the wave that doubles the primitive cell. A point with * is interpolated, which is least sure for the lowest branches, and can make a real mode imaginary.", "The remaining notes are on the crystal's structure and ground state.", "A real form can lie above another if it is made at high pressure or temperature. DFT can also misrank two forms, as r²SCAN puts rutile above anatase, and hcp Co above bcc."], "values": {"has_imaginary_modes": false, "highest_frequency_cm-1": 142, "optical_frequencies_at_gamma_cm-1": [46, 46, 52, 68, 68, 69, 69, 74, 79, 88, 90, 90, 101, 106, 106, 111, 111, 118, 118, 118, 142], "frequencies_at_zone_boundary_cm-1": {"M": [19, 42, 45, 45, 49, 57, 58, 69, 72, 75, 75, 79, 82, 86, 92, 98, 104, 109, 112, 112, 116, 116, 129, 134], "L": [32, 32, 54, 54, 58, 58, 64, 64, 65, 65, 68, 68, 86, 86, 95, 95, 110, 110, 117, 117, 124, 124, 125, 125], "A": [44, 44, 55, 55, 55, 55, 59, 59, 59, 59, 62, 62, 83, 83, 83, 83, 102, 102, 127, 127, 128, 128, 128, 128]}, "dispersion_cm-1": {"(ζ, 0, 0)": {"ζ = 0": [0, 0, 0, 46, 46, 52, 68, 68, 69, 69, 74, 79, 88, 90, 90, 101, 106, 106, 111, 111, 117, 117, 118, 142], "ζ = 1/8*": [4, 12, 15, 47, 49, 52, 67, 68, 68, 69, 75, 80, 85, 91, 92, 99, 105, 109, 111, 112, 116, 117, 118, 142], "ζ = 1/4*": [10, 23, 29, 47, 54, 54, 63, 68, 68, 70, 75, 81, 82, 91, 94, 94, 105, 110, 113, 114, 115, 116, 120, 140], "ζ = 3/8*": [16, 34, 40, 46, 56, 57, 58, 69, 70, 72, 76, 79, 83, 87, 93, 97, 104, 110, 111, 114, 115, 116, 125, 137], "ζ = 1/2": [19, 42, 45, 45, 49, 57, 58, 69, 72, 75, 75, 79, 82, 86, 92, 98, 104, 109, 112, 112, 116, 116, 129, 134]}, "(ζ, ζ, 0)": {"ζ = 0": [0, 0, 0, 46, 46, 52, 68, 68, 69, 69, 74, 79, 88, 90, 90, 101, 106, 106, 111, 111, 117, 117, 118, 142], "ζ = 1/6*": [16, 27, 31, 48, 53, 57, 63, 65, 68, 71, 76, 82, 83, 91, 93, 95, 103, 110, 113, 113, 116, 117, 120, 139], "ζ = 1/4*": [26, 38, 39, 47, 56, 58, 58, 59, 71, 72, 77, 84, 85, 88, 95, 97, 98, 109, 110, 111, 117, 124, 124, 135], "ζ = 1/3*": [35, 35, 46, 50, 50, 55, 57, 57, 70, 73, 82, 82, 88, 91, 91, 96, 96, 108, 108, 109, 118, 127, 127, 132], "ζ = 1/2": [19, 42, 45, 45, 49, 57, 58, 69, 72, 75, 75, 79, 82, 86, 92, 98, 104, 109, 112, 112, 116, 116, 129, 134]}, "(0, 0, ζ)": {"ζ = 0": [0, 0, 0, 46, 46, 52, 68, 68, 69, 69, 74, 79, 88, 90, 90, 101, 106, 106, 111, 111, 117, 117, 118, 142], "ζ = 1/8*": [14, 14, 23, 48, 48, 51, 64, 66, 66, 69, 69, 70, 91, 91, 92, 99, 100, 100, 111, 111, 122, 123, 123, 140], "ζ = 1/4": [30, 30, 46, 49, 53, 54, 54, 60, 60, 64, 69, 69, 76, 90, 90, 92, 92, 110, 115, 115, 126, 130, 130, 133], "ζ = 3/8*": [37, 44, 44, 56, 56, 57, 58, 58, 58, 62, 66, 66, 79, 84, 84, 87, 87, 117, 121, 121, 124, 128, 132, 132], "ζ = 1/2": [44, 44, 55, 55, 55, 55, 59, 59, 59, 59, 62, 62, 83, 83, 83, 83, 102, 102, 127, 127, 128, 128, 128, 128]}}, "density_of_states": {"bin_width_cm-1": 10, "percent_of_modes": [0, 1, 3, 5, 5, 15, 11, 10, 8, 11, 6, 10, 13, 3, 0]}, "mean_frequency_cm-1": 82, "mean_frequency_by_element_cm-1": {"Sr": 98, "In": 77}, "debye_temperature_of_the_mean_frequency_K": 158, "widest_gap_cm-1": 0, "zero_point_energy_meV_per_atom": 15.3, "vibrational_free_energy_meV_per_atom": {"50 K": 13, "100 K": 4, "200 K": -31, "298 K": -77, "600 K": -265, "1000 K": -573}, "vibrational_entropy_J_per_K_mol_atoms": {"50 K": 11.0, "100 K": 24.4, "200 K": 40.5, "298 K": 50.3, "600 K": 67.6, "1000 K": 80.3}, "isochoric_heat_capacity_J_per_K_mol_atoms": {"50 K": 15.9, "100 K": 22.0, "200 K": 24.1, "298 K": 24.6, "600 K": 24.9, "1000 K": 24.9}, "isochoric_specific_heat_at_298_K_J_per_g_K": 0.228, "mean_on_site_force_constant_N_per_m": {"Sr": 54, "In": 46}, "rms_displacement_along_one_axis_at_298_K_Å": {"Sr": 0.139, "In": 0.149}, "rms_displacement_along_one_axis_at_0_K_Å": {"Sr": 0.048, "In": 0.048}, "rms_displacement_by_axis_at_298_K_Å": {"Sr": {"c": 0.14, "perpendicular to c": 0.138}, "In": {"c": 0.125, "perpendicular to c": 0.16}}}, "structure": {"cell": {"a": 7.264, "c": 5.065}, "sites": [["Sr", "2c", "1/3", "2/3", 0.25], ["In", "6h", 0.8518, 0.7036, 0.25]], "relaxed_in": "r²SCAN", "starting_structure": "a calculated one from the Materials Project"}, "ground_state": {"method": "r²SCAN", "program": "dft", "energy_above_hull_meV_per_atom": 57, "magnetic_order": "none"}, "notes_on_the_results": {"notes": ["The zone's boundary is listed only where a wave doubles the cell. The softest mode there has 82% of its kinetic energy on In and 18% on Sr, and moves the atoms mostly perpendicular to c.", "The spectrum has no gap wider than 6 cm⁻¹.", "The remaining notes are on the crystal's structure and ground state.", "Another structure of this formula, one from Alexandria in space group Cmcm, lies 19 meV per atom below the crystal."]}, "run_times": {"this_property": ["r²SCAN single point (8 atoms, 576 k-points): 19 s on 4 vCPUs (AMD EPYC).", "r²SCAN single point, 25 runs: from 14 s (8 atoms, 1,600 k-points) to 3.6 min (32 atoms, 144 k-points) on 16 vCPUs (AMD EPYC), summing to 44 min.", "phonopy, phonon spectrum and thermal properties from given force constants (8 atoms): 2 s on 4 vCPUs (AMD EPYC).", "phonopy, phonon density of states from given force constants (8 atoms): 2 s on 4 vCPUs (AMD EPYC).", "phonopy, phonon dispersion from given force constants (8 atoms): 2 s on 4 vCPUs (AMD EPYC).", "Together these used 12 vCPU-hours."]}}